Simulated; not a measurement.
{"film": "Mo5Si3", "face": "Mo₅Si₃(110)", "precursor": "Mo(C6H6)2", "co_reactants": ["SiHCl3", "H2"], "abbreviations": {"C6H6": "benzene, C6H6"}, "about": "A calculated cycle of thermal atomic layer deposition (ALD), in growth on one face of the film itself, so it says nothing of nucleation on another material. Its values are calculated, and use a measurement only where they say so. The precursor and the process may never have been tried, and volatility wasn't calculated. * marks an adsorbed species, (g) a gas and (s) a solid. Formulas show which atoms are joined, and no multiple bonds.", "caveat": "In rev-vdW-DF2's tests of this slab with Cl, CO and an adatom, a finer k-mesh than the energies' moved an energy of adsorption by up to 0.01 eV (0.7%), a wider cell (where the site was the same) by 0.010 eV (0.5%), and more held layers by 0.11 eV (5.8%), where the percentages are of those energies' mean size.", "series": ["Thermal ALD on Mo₅Si₃(110) with SiHCl3 and then H2, in which the metal's precursor changes", "Thermal ALD on Mo₅Si₃(110) from Mo(C6H6)2, in which the co-reactant changes", "Thermal ALD from Mo(C6H6)2 and SiHCl3 and then H2, in which the film or its face changes"], "conditions": "Mo(C6H6)2 at 10 Pa for 2 s, then SiHCl3 at 100 Pa for 10 s, then H2 at 100 Pa for 10 s, each followed by 5 s in vacuum.", "method": {"slab": "The slab was cut from the crystal at rev-vdW-DF2's lattice (a = 9.661, c = 4.905 Å), and is 6.8 Å thick, with its lowest 39% of atoms held and Si outermost. In rev-vdW-DF2 it had the lowest surface energy of 18 endings of 3 low-index faces that aren't polar, each in its smallest cell, at chemical potentials midway between those of the film's equilibria with its two neighbouring solids.", "dft": "Plane-wave PAW DFT in our DFT code. Each adsorbed fragment and each step was calculated alone on a slab about 11 to 14 Å wide. Learned potentials proposed poses and paths, and rev-vdW-DF2 gave the structures and the adsorbates' harmonic vibrations. r²SCAN+rVV10, optB88-vdW and RPBE are single points on those. optB88-vdW is close kin to rev-vdW-DF2, so their agreement shows little. RPBE has no dispersion, and can leave a molecule unbound on those structures, which acts as a false barrier to its landing, so its kinetics means little for bulky precursors.", "network": "The steps were listed by rule: the loss of each ligand, the scissions of small fragments, chosen transfers of H and of ligands, and the ways to volatile products. A step outside that list may be faster. A metal complex or silane that any of our cycles doses is taken only in the pose in which it lands, even where a step makes it on the face. Some have a form that is lower by 0.2 to about 2 eV, so such a step can be far too slow. A larger ligand breaks down only by the one or two routes that a rough search with the learned potential PET-MAD found easiest, and takes H in one order. That choice matters: for one Ru precursor, adding other cycles' carbon fragments cut the growth 7 to 600 times, and the precursor's own deposition thousands of times.", "rates": "Harmonic transition-state theory, on the adsorbates' own modes less a saddle's lowest, with those under 50 cm⁻¹ raised to that, and ideal gases with their full entropy. There's no tunnelling, and equivalent paths count once. Diffusion and a molecule's landing in its adsorbed state are assumed to have no barrier. An atom joins or leaves a solid, with no barrier, as a bare adatom. On a flat face a lone one usually lies well above the solid, so the last ligand may leave more easily at a real step or island. A metal atom can also do so with one of the face's O, as at a kink, and in a further run with one halogen. Either can give etching, which may or may not be real. Where DFT's layers of a compound film's own elements, or of Al or Zn, gather into islands, atoms also pass straight between those and the solids, which can speed etching as well as growth, though a step's values are a lone adatom's. Other atoms first have to leave theirs.", "simulation": "Our own mean-field rate equations, with 15 sites a nm² and nothing fitted to measurements, ran from the clean face for up to 100 cycles. Residues can go on building up for thousands, so even a growth that isn't marked as still changing may later fall, or stop. By-products never return, one with a metal, Si or B but no C or H leaves no faster than its vapour pressure in that functional allows (where it isn't also a reactant, and the calculated solids and 100 Pa of O2 can make it up; RPBE's is often many powers of ten above the others', and can give false etching), and the face keeps its structure. In a cycle, residues stay on top and block the face, and a solid that their chemical potentials favour is only noted. The precursor was also run by itself, on the steps that all its cycles on this face share, and once more with its metal's carbides, nitrides, oxides and phosphides free to grow and one atomic layer of the film within reach. Any carbon of its own can also become graphite, with no barrier, in a third such run, and in no other. In those three its own O, and its N except on a nitride, are crowded as its other fragments are. No other solid has a surface of its own, so the model can miss the growth of an oxide that ends a real window. The cycles ended sooner only where they repeated exactly, or were very slow to integrate. Any others are marked as still changing if their deposit varied by over 5% plus 0.005 atoms a nm² in the last 30, unless they swing. A swing's mean can depend on the time steps. The metal and each calculated compound of the film's two elements can grow, with no barrier to nucleation or to mixing, though a bare metal atom reaches a compound only through its pure solid, and one atomic layer of the earlier film can react in each cycle, or in the whole of a reactant's run by itself. Many windows rest on that depth. Si or B that nothing takes up stays adsorbed, so its dose limits itself by assumption. Bare foreign adatoms that are under 1e-20 a site name no solid, unless the face also holds islands of them, or bare carbon chains.", "crowding": "A fragment's binding weakens as in DFT's layers of it, or of one with the same two or more atoms other than H, and steeply beyond the densest, which a small cell can make too sharp for a large ligand. Any other, and NH3, is raised by the layer's spreading pressure times its van der Waals footprint, and if it's volatile by at most its binding. Any attraction in DFT's layers is left out, unless single atoms gather into islands. A gas with a calculated vapour pressure counts as volatile above 1e-4 Pa, a sharp switch that can itself start or stop the growth. Only this cycle's own layers lend their curves, so another cycle on this face may crowd the same fragment differently. A molecule that may lie on top of the layer takes almost no room, so one that evaporates slowly can pile up past a layer. A metal complex's saddle is raised as its reactants are, and any other by the mean of its two sides. There are no hydrogen bonds between unlike species, so NH3 and H2O are hindered too much. In 5678 of our rev-vdW-DF2 calculations of a fragment or a saddle in a layer of another, made after this rule was chosen, the mean rise was 0.52 eV, and 0.80 eV by this rule, whose mean error was 0.50 eV (77% of the rises' mean size). 40% of those layers were of O, CO, Cl or F, and 75% on pure metals. A full layer can jam, since a step's products need their whole size in it, which can give a false lack of growth. Growth can be very sensitive to those sizes: making one residue 7% smaller cut one cycle's a hundredfold, and giving fragments that differ only in H their own sizes, in place of one, moved some onsets by over 200 K, in several functionals alike. The model also assumes that H crowds only H, that bare metal atoms crowd only each other, that a co-reactant's own O, N, halogen, Si, B, Al or Zn species crowd only each other (but for O beside a halide or oxide precursor), and that all the rest crowd each other. In DFT's layers those groups do crowd each other. The assumption stands in for a real layer's defects and for reactions on top of it, so the groups' amounts can add up to more than a real face holds. One further run has a single group. Where a layer was calculated in two cells, and its lone fragment binds more strongly in the wider one than in the narrower, that gain is left out, as is any smaller repulsion."}, "checks_against_measurements": ["This model missed our pass mark against published processes (70% of each outcome right, and temperatures within 50 K, better than guessing their median and 75% in order). So did an earlier version, whose cases guided its changes. It ran at its own doses, on flat faces, and is fitted to no case, but wasn't built blind to any. Growth counted, self-limited or not, at any temperature that the paper tried, unless one foreign solid stayed favoured. The figures are rev-vdW-DF2's. Its new cases are too few for a pass. Of 6 processes that grew the metal, it grew it in 3, but all of those are just old cases with one more dose. In 6 that grew an oxide or a nitride, it grew no metal, but nothing else either. For 7 precursors, its temperatures of decomposition were a mean 219 K from the published ones (42% of the absolute temperature; +162 K with its sign), or 120 K (23%; +40 K) if their carbon can become graphite, against 85 K for guessing their median. Many of the published ones are only upper bounds, and one is disputed. On the old cases, which are no test of the changes, it grew the metal in 19 of the 24 that did (RPBE in 4, and rev-vdW-DF2 in 2 if every adsorbate crowds every other), and wrongly in 3 of the 11 that didn't. It was off by 78 K (16%; +58 K) in 18 lowest reported temperatures of growth, against 47 K for guessing, and by 267 K (50%; +255 K) in 8 of decomposition, or 126 K (24%; +37 K) with graphite, against 86 K. Temperatures outside 50 to 650 °C count as those ends, and without graphite 9 of the 15 precursors didn't decompose below 650 °C. Most of the processes that grew the metal burn the ligands of Ru, Rh or Ir, and none confirms the model's growth from a chloride, or of a silicide or an aluminide.", "The model also missed our pass mark on published processes for Co, Cu, Ni, Pt, W and four nitrides, with no silicide or aluminide among them. They were listed beforehand, but the model was then changed after runs on closely related cycles, and a few weren't calculated. In rev-vdW-DF2 it grew the metal in 13 of 15 that did (7 if every adsorbate crowds every other, and 4 in RPBE), though two of those were only a Cu precursor's own decomposition. The count stayed at 13 until more of nitrogen's steps were added, which made it 14, but that came after these results had been seen, so the gain is no test. It grew the metal in just 2 of 12 more that had been set aside as poorer tests. It grew a conducting nitride in 2 of 10 that did, and only from 450 °C. Of 28 that gave an oxide, another nitride or nothing, it wrongly grew the conductor in 11 (4 with that crowding), and nothing in 14. With O₂ or O₃ as the only co-reactant, all 12 processes of Co, Cu, Ni and W really gave oxides, but it gave the metal in 7. It was off by a mean 122 K (23% of the absolute temperature; +89 K with its sign) in 11 lowest reported temperatures of growth, most of all on the nitrides, against 79 K for guessing their median. In 11 temperatures of decomposition, many only bounds and none on Cu or Ni, it was off by 264 K (51%; +264 K), or 135 K (26%; +84 K) with graphite, against 66 K. Those figures count as 650 °C the 2 that didn't grow below that, and the 7 that didn't decompose (1 with graphite).", "Against the tabulated enthalpies of 26 whole reactions of 12 precursors (halides, carbonyls and RuO₄), for each molecule of precursor, the mean absolute error was 1.57 eV (47% of the mean size) in rev-vdW-DF2, 1.59 (47%) in r²SCAN+rVV10, 1.94 (57%) in optB88-vdW and 1.76 (52%) in RPBE. Every one was too far uphill in every method, so the methods' spread doesn't show this error. VASP repeated three of them in all but RPBE, and was a further 0.05 to 0.36 eV uphill (2% to 13% of the error). In rev-vdW-DF2, 93 differences between them of over 0.3 eV (5.1 on average) were 15% off, and 95% had the right sign. So rev-vdW-DF2 missed our pass mark (0.5 eV and 15%). For 3 that burn two precursors' ligands, the mean absolute error was 5.53 eV (8.9% of the mean size) in rev-vdW-DF2, 4.46 (7.1%) in r²SCAN+rVV10, 5.67 (9.1%) in optB88-vdW and 4.88 (7.8%) in RPBE. So rev-vdW-DF2 missed our pass mark (the same).", "Against 15 barriers of small molecules on Ru, Rh, Ir and NiAl, derived from measurements (three are those of functionals that match molecular beams, one of them RPBE), the mean absolute error was 0.41 eV (46% of the mean size) in rev-vdW-DF2, 0.50 (55%) in r²SCAN+rVV10, 0.35 (39%) in optB88-vdW and 0.16 (18%) in RPBE. On average rev-vdW-DF2 put the 7 from the gas 0.56 eV (77%) too low, the 5 splittings on the surface 0.29 eV (31%) too low and the 3 recombinations 0.28 eV (22%) too high. In rev-vdW-DF2, 29 differences between them of over 0.2 eV (0.87 on average) were 58% off, and 86% had the right sign. So rev-vdW-DF2 missed our pass mark (0.2 eV and 25%, with differences under 50% off and 85% right in sign). RPBE met it. Trends between faces are barely tested. No measured case had a halogen, a precursor or a large ligand, or was on Mo or a silicide.", "Against 9 binding energies of H, O and small molecules on Ru, Rh and Ir, derived from measurements, the mean absolute error was 0.33 eV (29% of the mean size) in rev-vdW-DF2, 0.49 (43%) in r²SCAN+rVV10, 0.33 (29%) in optB88-vdW and 0.29 (25%) in RPBE. In rev-vdW-DF2, all of them were too strong. RPBE's error is mostly that of NH₃ and two alkanes, which it binds too weakly or not at all. In rev-vdW-DF2, 7 differences between them of over 0.2 eV (0.61 on average) were 25% off, and 100% had the right sign. So rev-vdW-DF2 missed our pass mark (0.2 eV and 25%, with differences under 50% off and 85% right in sign). Trends between faces are barely tested. No measured case had a halogen, a precursor or a large ligand, or was on Mo or a compound."], "this_network": {"fragments": 62, "steps": {"with a saddle": 73, "with no saddle on their lowest proposed path": 1, "with an estimated top": 3, "dropped, since a fragment of theirs falls apart by itself": 1}, "layers": 13}, "how_steps_are_given": "Each functional's list is the reaction energy and the barrier (electronic, in eV), and log10 of the rate constant per second at 200, 300 and 400 °C. All are for the bare face, and count from reactants that lie apart, so crowding changes them. A rate is the constant times each reactant's coverage, and a landing's is for one site at its dose's pressure. The bonds and the prefactor are rev-vdW-DF2's, and the prefactor goes with the electronic barrier at 300 °C. The lists of fastest steps rank only scissions, chosen transfers and desorption, and not additions or most other reverse steps, which may be faster.", "cycle": {"simulation": "rev-vdW-DF2's at 450 °C", "outcome": "self-limited growth, off the film's composition, with solid MoC favoured", "its last cycle's balance for each Mo atom, to two figures, without traces but with side reactions, which an endless supply of gas can make huge": "Mo(C6H6)2(g) + 22 SiHCl3(g) + 0.38 H2(g) → 0.33 Mo3Si(s) + 2 C6H6(g) + 21 SiCl2(g) + 0.073 C2H4(g) + 22 HCl(g)", "route": "One closed route along that cycle's net flows, for one unit of Mo3Si. Others run beside it, so its net reaction needn't be the balance.", "net": {"reaction": "3 Mo(C6H6)2(g) + SiHCl3(g) + H2(g) → Mo3Si(s) + 6 C6H6(g) + 3 HCl(g)", "electronic energy, and free energy at 200, 300 and 400 °C with each gas at 1 bar, in eV": {"rev-vdW-DF2": [-3.44, -6.39, -7.0, -7.61], "r²SCAN+rVV10": [-3.38, -6.33, -6.94, -7.55], "optB88-vdW": [-3.42, -6.37, -6.98, -7.59], "RPBE": [-4.6, -7.55, -8.16, -8.77]}, "agreement": "The functionals agree on the sign at 300 °C, where they differ by up to 1.22 eV, or 17% of its mean size.", "by_other_methods": {"about": "Enthalpy at 298 K, partly from measurement. The gases and the solid's free atoms are in each method, in Gaussians, with rev-vdW-DF2's vibrations. The atoms condense by their elements' measured enthalpies of sublimation (CRC Handbook, 2000), and a compound forms from its elements in rev-vdW-DF2. It has no spin–orbit coupling, whose lowering of a heavy atom would put deposition further downhill. No rate or simulation uses it. Against the tabulated enthalpies of 12 reductions of gaseous halides and oxides by H₂, the mean absolute error was 0.46 eV (20% of the mean size) in ωB97M-V, 0.55 (23%) in ωB97M(2) and 0.35 (15%) in CCSD(T). So ωB97M-V missed our pass mark (0.5 eV and 15%). On the 26 reactions by which the slabs' methods were checked, the mean absolute error was 0.72 eV (21% of the mean size) in ωB97M-V, 0.85 (25%) in ωB97M(2) and 0.32 (9.4%) in CCSD(T). On the 3 that burn ligands, the mean absolute error was 1.68 eV (2.7% of the mean size) in ωB97M-V, 1.68 (2.7%) in ωB97M(2) and 0.32 (2.1%) in CCSD(T) (on the 1 that gave a value). No scored case had Rh or Ir.", "enthalpy_at_25_°C_eV": {"CCSD(T)": -4.05, "ωB97M-V": -5.45, "ωB97M(2)": -2.88}}}, "doses": [{"dose": "Mo(C6H6)2", "sum": "3 Mo(C6H6)2(g) → 3 Mo(C6H6)* + 3 cyclo[CCCHCHCHCH]* + 3 H2(g)", "steps": [{"step": "Mo(C6H6)2(g) → Mo(C6H6)2*", "times": "3", "rev-vdW-DF2": [-1.07, 0.0, 3.7, 3.7, 3.6], "r²SCAN+rVV10": [-1.21, 0.0, 3.7, 3.7, 3.6], "optB88-vdW": [-1.2, 0.0, 3.7, 3.7, 3.6], "RPBE": [-0.16, 0.0, 1.2, 1.1, 1.2]}, {"step": "Mo(C6H6)2* → Mo(cyclo[CCHCHCHCHCH])(C6H6)* + H*", "times": "3", "rev-vdW-DF2": [-1.98, 0.72, 6.5, 7.6, 8.3], "r²SCAN+rVV10": [-2.07, 0.8, 5.7, 6.8, 7.7], "optB88-vdW": [-1.93, 0.85, 5.1, 6.4, 7.3], "RPBE": [-1.09, 1.42, -0.9, 1.4, 3.1], "bonds_at_the_saddle": "C–H 1.62 Å", "log10_prefactor": 13.9}, {"step": "Mo(cyclo[CCHCHCHCHCH])(C6H6)* → Mo(C6H6)* + cyclo[CCHCHCHCHCH]*", "times": "3", "rev-vdW-DF2": [-0.61, 0.69, 5.5, 6.7, 7.6], "r²SCAN+rVV10": [-0.64, 0.78, 4.6, 6.0, 7.0], "optB88-vdW": [-0.58, 0.74, 4.9, 6.3, 7.2], "RPBE": [-0.71, 0.98, 2.4, 4.2, 5.4], "bonds_at_the_saddle": "Mo–C 2.70 Å", "log10_prefactor": 12.8}, {"step": "cyclo[CCHCHCHCHCH]* → cyclo[CCCHCHCHCH]* + H*", "times": "3", "rev-vdW-DF2": [-0.53, 0.77, 5.6, 6.8, 7.7], "r²SCAN+rVV10": [-0.67, 0.8, 5.3, 6.6, 7.5], "optB88-vdW": [-0.5, 0.88, 4.5, 5.9, 6.9], "RPBE": [-0.46, 1.06, 2.6, 4.3, 5.5], "bonds_at_the_saddle": "C–H 1.56 Å", "log10_prefactor": 13.6}, {"step": "2 H* → H2*", "times": "3", "note": "Its top is the highest of several saddles.", "rev-vdW-DF2": [1.01, 1.18, 2.1, 4.3, 6.0], "r²SCAN+rVV10": [1.17, 1.29, 0.9, 3.4, 5.2], "optB88-vdW": [0.96, 1.14, 2.5, 4.7, 6.3], "RPBE": [0.86, 1.11, 2.8, 5.0, 6.5], "bonds_at_the_saddle": "H–H 0.76 Å", "log10_prefactor": 14.8}, {"step": "H2* → H2(g)", "times": "3", "rev-vdW-DF2": [0.06, 0.06, 11.4, 11.4, 11.3], "r²SCAN+rVV10": [0.05, 0.05, 11.5, 11.4, 11.4], "optB88-vdW": [0.07, 0.07, 11.3, 11.2, 11.2], "RPBE": [-0.01, 0.0, 12.2, 12.0, 11.8], "log10_prefactor": 11.9}]}, {"dose": "SiHCl3", "sum": "3 Mo(C6H6)* + SiHCl3(g) → Mo3Si(s) + 3 C6H6(g) + 1/2 H2(g) + 3 Cl*", "steps": [{"step": "Mo(C6H6)* → Mo* + C6H6*", "times": "3", "note": "Its top isn't a converged saddle, but is held where a learned potential's was.", "rev-vdW-DF2": [2.45, 2.54, -13.1, -8.5, -5.4], "r²SCAN+rVV10": [2.55, 2.65, -14.1, -9.4, -6.1], "optB88-vdW": [2.47, 2.47, -13.2, -8.7, -5.5], "RPBE": [2.66, 2.66, -15.3, -10.4, -6.9], "log10_prefactor": 13.8}, {"step": "C6H6* → C6H6(g)", "times": "3", "rev-vdW-DF2": [0.53, 0.53, 11.9, 12.8, 13.1], "r²SCAN+rVV10": [0.62, 0.62, 10.9, 12.0, 12.8], "optB88-vdW": [0.42, 0.42, 13.0, 13.1, 13.1], "RPBE": [-0.87, 0.0, 13.0, 13.1, 13.1], "log10_prefactor": 17.5}, {"step": "SiHCl3(g) → SiHCl3*", "rev-vdW-DF2": [-0.38, 0.0, 4.8, 4.8, 4.8], "r²SCAN+rVV10": [-0.41, 0.0, 4.8, 4.8, 4.8], "optB88-vdW": [-0.47, 0.0, 4.8, 4.8, 4.8], "RPBE": [0.36, 0.36, -2.3, -1.4, -0.7]}, {"step": "SiHCl3* → SiCl3* + H*", "rev-vdW-DF2": [-1.29, 0.08, 11.5, 11.7, 11.7], "r²SCAN+rVV10": [-1.29, 0.06, 11.7, 11.8, 11.8], "optB88-vdW": [-1.19, 0.11, 11.2, 11.4, 11.5], "RPBE": [-0.89, 0.22, 10.0, 10.4, 10.6], "bonds_at_the_saddle": "Si–H 1.55 Å", "log10_prefactor": 12.3}, {"step": "SiCl3* → SiCl2* + Cl*", "rev-vdW-DF2": [-0.82, 0.31, 9.6, 10.2, 10.6], "r²SCAN+rVV10": [-0.86, 0.33, 9.4, 10.0, 10.5], "optB88-vdW": [-0.83, 0.32, 9.5, 10.1, 10.5], "RPBE": [-0.8, 0.19, 10.9, 11.2, 11.5], "bonds_at_the_saddle": "Si–Cl 2.43 Å", "log10_prefactor": 12.9}, {"step": "SiCl2* → SiCl* + Cl*", "rev-vdW-DF2": [-0.33, 0.77, 4.4, 5.8, 6.8], "r²SCAN+rVV10": [-0.36, 0.87, 3.3, 4.9, 6.1], "optB88-vdW": [-0.3, 0.8, 4.1, 5.6, 6.6], "RPBE": [-0.22, 0.88, 3.2, 4.8, 6.0], "bonds_at_the_saddle": "Si–Cl 3.04 Å", "log10_prefactor": 12.6}, {"step": "SiCl* → Cl* + Si*", "rev-vdW-DF2": [-0.14, 0.93, 2.8, 4.6, 5.8], "r²SCAN+rVV10": [-0.13, 1.09, 1.2, 3.2, 4.6], "optB88-vdW": [-0.09, 0.94, 2.7, 4.5, 5.7], "RPBE": [0.01, 0.93, 2.9, 4.6, 5.8], "bonds_at_the_saddle": "Si–Cl 2.17 Å", "log10_prefactor": 12.8}, {"step": "2 H* → H2*", "times": "1/2", "values": "as above"}, {"step": "H2* → H2(g)", "times": "1/2", "values": "as above"}, {"step": "Mo* → Mo(s)", "times": "3", "reaction_energy_eV": {"rev-vdW-DF2": -1.62, "r²SCAN+rVV10": -1.6, "optB88-vdW": -1.6, "RPBE": -1.41}}, {"step": "3 Mo(s) + Si* → Mo3Si(s)", "reaction_energy_eV": {"rev-vdW-DF2": -1.43, "r²SCAN+rVV10": -1.61, "optB88-vdW": -1.33, "RPBE": -1.43}}]}, {"dose": "H2", "sum": "3 cyclo[CCCHCHCHCH]* + 9/2 H2(g) + 3 Cl* → 3 C6H6(g) + 3 HCl(g)", "steps": [{"step": "H2(g) → H2*", "times": "9/2", "rev-vdW-DF2": [-0.06, 0.0, 5.8, 5.7, 5.7], "r²SCAN+rVV10": [-0.05, 0.0, 5.8, 5.7, 5.7], "optB88-vdW": [-0.07, 0.0, 5.8, 5.7, 5.7], "RPBE": [0.01, 0.01, 5.8, 5.7, 5.7]}, {"step": "H2* → 2 H*", "times": "9/2", "note": "Its top is the highest of several saddles.", "rev-vdW-DF2": [-1.01, 0.17, 9.3, 9.6, 9.8], "r²SCAN+rVV10": [-1.17, 0.12, 9.8, 10.1, 10.2], "optB88-vdW": [-0.96, 0.18, 9.2, 9.5, 9.8], "RPBE": [-0.86, 0.25, 8.5, 8.9, 9.2], "bonds_at_the_saddle": "H–H 0.76 Å", "log10_prefactor": 11.1}, {"step": "cyclo[CCCHCHCHCH]* + H* → cyclo[CCHCHCHCHCH]*", "times": "3", "rev-vdW-DF2": [0.53, 1.3, -0.6, 1.8, 3.5], "r²SCAN+rVV10": [0.67, 1.48, -2.4, 0.3, 2.2], "optB88-vdW": [0.5, 1.38, -1.3, 1.2, 3.0], "RPBE": [0.46, 1.52, -2.9, -0.1, 1.9], "bonds_at_the_saddle": "C–H 1.56 Å", "log10_prefactor": 13.3}, {"step": "cyclo[CCHCHCHCHCH]* + H* → C6H6*", "times": "3", "rev-vdW-DF2": [0.29, 0.98, 2.6, 4.4, 5.7], "r²SCAN+rVV10": [0.28, 1.05, 1.9, 3.8, 5.1], "optB88-vdW": [0.43, 1.05, 1.9, 3.8, 5.1], "RPBE": [0.61, 1.09, 1.5, 3.4, 4.9], "bonds_at_the_saddle": "C–H 1.64 Å", "log10_prefactor": 13.0}, {"step": "C6H6* → C6H6(g)", "times": "3", "values": "as above"}, {"step": "Cl* + H* → HCl*", "times": "3", "rev-vdW-DF2": [1.91, 1.99, -6.9, -3.3, -0.7], "r²SCAN+rVV10": [2.05, 2.12, -8.4, -4.5, -1.8], "optB88-vdW": [1.91, 2.0, -7.1, -3.5, -0.9], "RPBE": [1.59, 1.82, -5.1, -1.8, 0.5], "bonds_at_the_saddle": "Cl–H 1.41 Å", "log10_prefactor": 14.2}, {"step": "HCl* → HCl(g)", "times": "3", "rev-vdW-DF2": [0.24, 0.24, 11.7, 12.0, 12.2], "r²SCAN+rVV10": [0.24, 0.24, 11.7, 12.0, 12.2], "optB88-vdW": [0.28, 0.28, 11.3, 11.7, 11.9], "RPBE": [-0.02, 0.0, 13.0, 13.1, 13.1], "log10_prefactor": 14.1}]}]}, "competing_reactions": {"fastest_steps_of_each_reactant_and_ligand": {"Mo(C6H6)2*": [{"step": "Mo(C6H6)2* → Mo(C6H6)2(g)", "rev-vdW-DF2": [1.07, 1.07, 5.8, 7.6, 8.8], "r²SCAN+rVV10": [1.21, 1.21, 4.3, 6.3, 7.7], "optB88-vdW": [1.2, 1.2, 4.4, 6.4, 7.8], "RPBE": [0.16, 0.16, 13.0, 13.1, 13.1], "log10_prefactor": 17.0}, {"step": "Mo(C6H6)2* → Mo(cyclo[CCHCHCHCHCH])(C6H6)* + H*", "values": "as above"}, {"step": "Mo(C6H6)2* → Mo(C6H6)* + C6H6*", "note": "Its top isn't a converged saddle, but is held where a learned potential's was.", "rev-vdW-DF2": [-2.3, -9.4, -5.4, -2.6], "r²SCAN+rVV10": [-2.44, 2.39, -10.9, -6.6, -3.6], "optB88-vdW": [-2.07, 2.28, -9.7, -5.6, -2.8], "RPBE": [-1.19, 2.82, -15.5, -10.4, -6.9], "log10_prefactor": 14.4}], "SiHCl3*": [{"step": "SiHCl3* → SiHCl3(g)", "rev-vdW-DF2": [0.38, 0.38, 12.2, 12.8, 13.1], "r²SCAN+rVV10": [0.41, 0.41, 12.0, 12.6, 12.9], "optB88-vdW": [0.47, 0.47, 11.3, 12.0, 12.5], "RPBE": [-0.36, 0.0, 13.0, 13.1, 13.1], "log10_prefactor": 16.1}, {"step": "SiHCl3* → SiCl3* + H*", "values": "as above"}, {"step": "SiHCl3* → SiHCl2* + Cl*", "rev-vdW-DF2": [-2.0, 0.32, 8.6, 9.2, 9.6], "r²SCAN+rVV10": [-2.05, 0.39, 7.9, 8.6, 9.1], "optB88-vdW": [-1.91, 0.4, 7.8, 8.5, 9.0], "RPBE": [-1.6, 0.69, 4.7, 5.9, 6.8], "bonds_at_the_saddle": "Si–Cl 2.28 Å", "log10_prefactor": 12.0}], "H2*": [{"step": "H2* → H2(g)", "values": "as above"}, {"step": "H2* → 2 H*", "values": "as above"}], "C6H6*": [{"step": "C6H6* → C6H6(g)", "values": "as above"}, {"step": "C6H6* → cyclo[CCHCHCHCHCH]* + H*", "rev-vdW-DF2": [-0.29, 0.69, 7.8, 9.0, 9.8], "r²SCAN+rVV10": [-0.28, 0.77, 6.9, 8.2, 9.2], "optB88-vdW": [-0.43, 0.61, 8.6, 9.6, 10.4], "RPBE": [-0.61, 0.48, 10.0, 10.8, 11.4], "bonds_at_the_saddle": "C–H 1.64 Å", "log10_prefactor": 15.0}]}, "the_precursor_alone": {"about": "One dose and purge of the precursor on the clean face at 400 °C, in rev-vdW-DF2's simulation.", "gases_given_off_less_taken_up_per_nm2": {"H2(g)": 2.1, "Mo(C6H6)2(g)": -1.7}, "left_on_each_nm2": {"cyclo[CCCHCHCHCH]*": 1.7, "Mo(C6H6)*": 0.89, "Mo(cyclo[CCHCHCHCHCH])*": 0.82}, "one_of_its_routes": "Mo(C6H6)2(g) → Mo(C6H6)* + cyclo[CCCHCHCHCH]* + H2(g)", "steps": [{"step": "Mo(C6H6)2(g) → Mo(C6H6)2*", "values": "as above"}, {"step": "Mo(C6H6)2* → Mo(cyclo[CCHCHCHCHCH])(C6H6)* + H*", "values": "as above"}, {"step": "Mo(cyclo[CCHCHCHCHCH])(C6H6)* → Mo(C6H6)* + cyclo[CCHCHCHCHCH]*", "values": "as above"}, {"step": "cyclo[CCHCHCHCHCH]* → cyclo[CCCHCHCHCH]* + H*", "values": "as above"}, {"step": "2 H* → H2*", "values": "as above"}, {"step": "H2* → H2(g)", "values": "as above"}]}, "by_thermodynamics": {"about": "Each reactant's most favourable overall reaction by itself or with the film, whatever its rate, among the calculated solids and this network's gases, by rev-vdW-DF2's free energy at 300 °C.", "Mo(C6H6)2": {"reaction": "22/7 Mo5Si3(s) + Mo(C6H6)2(g) → 33/7 MoSi2(s) + 12 MoC(s) + 6 H2(g)", "electronic energy, and free energy at 200, 300 and 400 °C with each gas at 1 bar, in eV": {"rev-vdW-DF2": [-4.18, -7.85, -8.28, -8.75], "r²SCAN+rVV10": [-3.21, -6.88, -7.31, -7.78], "optB88-vdW": [-3.65, -7.32, -7.76, -8.23], "RPBE": [0.17, -3.5, -3.94, -4.4]}, "agreement": "The functionals agree on the sign at 300 °C, where they differ by up to 4.34 eV, or 64% of its mean size."}, "SiHCl3": {"reaction": "0.03571 Mo5Si3(s) + SiHCl3(g) → 0.1786 MoSi2(s) + 3/4 SiCl4(g) + 1/2 H2(g)", "electronic energy, and free energy at 200, 300 and 400 °C with each gas at 1 bar, in eV": {"rev-vdW-DF2": [-0.14, -0.2, -0.21, -0.22], "r²SCAN+rVV10": [-0.15, -0.21, -0.22, -0.23], "optB88-vdW": [-0.09, -0.15, -0.16, -0.17], "RPBE": [-0.06, -0.12, -0.13, -0.14]}, "agreement": "The functionals agree on the sign at 300 °C, where they differ by up to 0.09 eV, or 50% of its mean size."}, "H2": "none"}, "decomposition_in_the_gas": {"method": "Single points in Gaussian bases in our DFT code, on PBE0-D3(BJ) structures, for the single steps that a search with the learned potential OrbMol-v2 found likeliest. Saddles have transition-state theory's rates, and bonds that break without one a ceiling, from rejoining at every collision. The rates are for 10 Pa of the vapour in 100 Pa of N2, and are forward ones alone, so less is lost where the products rejoin. Surfaces, chains and routes of several steps aren't counted, and can be far faster. Against 5 measured rates of silanes' and aluminium alkyls' eliminations at high pressure, the rates were off by a mean factor of 18.1 in ωB97M-V, 19.8 in PBE0-D3(BJ) and 86.0 in r²SCAN-D4. As free-energy barriers, in ωB97M-V, 8 differences between them of over 0.2 eV (0.68 on average) were 29% off, and 100% had the right sign. So ωB97M-V missed our pass mark (tenfold, with differences under 50% off and 85% right in sign). No transition metal's rate was checked, nor the slowing at low pressure. These rates aren't in the simulation.", "Mo(C6H6)2": {"fastest_at_400_°C": "Mo(C6H6)2 → Mo(C6H6) + C6H6", "doubts": ["Some of these results are doubtful; see the notes after them."], "log10 of a ceiling on the calculated channels' forward rate per second at 200, 300 and 400 °C": {"ωB97M-V": [-17.1, -10.8, -6.5], "PBE0-D3(BJ)": [-18.5, -12.0, -7.5], "r²SCAN-D4": [-19.0, -12.4, -7.8], "ωB97M(2)": [-22.4, -15.2, -10.2], "CCSD(T)": [-21.3, -14.3, -9.4]}, "notes_on_the_results": {"doubts": ["ωB97M-V's energy of Mo(C6H6)2 → Mo(C6H6) + C6H6 is 38 kJ/mol below CCSD(T)'s 370 (both electronic), so the main value is unsure."]}}, "SiHCl3": {"fastest_at_400_°C": "SiHCl3 → SiCl2 + HCl", "log10 of the calculated channels' forward rate per second at 200, 300 and 400 °C": {"ωB97M-V": [-18.0, -12.5, -8.6], "PBE0-D3(BJ)": [-16.2, -11.0, -7.4], "r²SCAN-D4": [-15.6, -10.5, -7.0], "ωB97M(2)": [-18.8, -13.1, -9.2], "CCSD(T)": [-18.4, -12.8, -8.9]}}, "H2": {"fastest_at_400_°C": "H2 → 2 H", "log10 of a ceiling on the calculated channels' forward rate per second at 200, 300 and 400 °C": {"ωB97M-V": [-39.8, -31.6, -25.8], "PBE0-D3(BJ)": [-38.0, -30.1, -24.5], "r²SCAN-D4": [-39.4, -31.3, -25.6], "ωB97M(2)": [-39.8, -31.6, -25.8], "CCSD(T)": [-40.2, -31.9, -26.1]}}}}, "simulated_growth": {"about": "Simulated every 25 °C. Growth is the metal's atoms a nm² in the last cycle, and counts from 0.15. It's unlimited, as in chemical vapour deposition, if it's over 30 or if a dose of the precursor by itself still deposits over a quarter as much after 200 to 1,900 s of it, on the shared steps, which lack any traps or routes that this cycle's add. That deposit may then still be changing, by tenfold or more. What one reactant deposits otherwise is named at about that share, and etching is a net loss of the metal. Such rates assume an endless supply of gas. Self-limited growth needn't be saturated, since the cycle may clear the residues that stop a reactant by itself. A window is where growth is self-limited, the metal's share of the deposit is within 9 at.% of the film's, the precursor doesn't go on depositing with its residues, and no foreign solid is named. One is named only if it's favoured at the end of every dose (in unlimited growth, of the precursor's), among the elements and the incomplete set of compounds, nearly all binary, that were calculated. The face also has to hold over one atom a nm² of each of its foreign elements, even if only in whole ligands, so a solid may be favoured within a window too. Of several, the one that gains most for each of its atoms is named, though another may be more stable. All four functionals put every checked deposition from a halide, a carbonyl or RuO4 too far uphill, by about half of its enthalpy's mean size, so a lack of growth, or etching, may be false even where they agree.", "doubt": "The precursor's carbon has no sink in the model's main runs, so any that stays shuts the face, and limits the growth by assumption. A lack of deposition by the precursor alone, or a window's upper end, is therefore no sign that it's stable. In the other limit, if its carbon can also become graphite with no barrier, which may be too easy, the precursor alone first goes on depositing at 500 °C in rev-vdW-DF2. Only bare C atoms and chains become graphite, so any other fragments can jam the face, and delay that by over 100 K. ", "rev-vdW-DF2": {"outcomes": {"50 to 200 °C": "no growth of Mo5Si3", "225 °C": "no growth of Mo5Si3, with solid MoC favoured", "250 to 375 °C": "no growth of Mo5Si3", "400 to 425 °C": "no growth of Mo5Si3, with solid MoC favoured", "450 to 500 °C": "self-limited growth, off the film's composition, with solid MoC favoured", "525 to 550 °C": "self-limited growth, off the film's composition", "575 to 625 °C": "etching", "650 °C": "etching; a dose converts or removes nearly all of the main solid within reach, so the amounts may depend on that assumed depth"}, "°C": [100, 150, 200, 250, 300, 350, 400], "Mo in a cycle": [0, 0, 0, 0, 0, 0, 0.014], "Si in a cycle": [0, 0, 0, -0.0051, 0.0082, 0, 0.0072], "Mo from the precursor alone, with no sink for its carbon": [0, 0, 0, 0, 0, 0, 0], "Mo from the precursor alone, if its residues can form solids, and its carbon graphite, with no barrier": [0, 0, 0, 0, 0, 0, 0], "where_the_film_loses_almost_only_Si,_which_can't_last": "250 to 275 °C", "C left in broken ligands by its first dose": [10, 10, 10, 10, 11, 12, 15], "at_400_°C_where_the_cycles_give_no_growth": {"left_on_each_nm2": {"Cl*": 2.4, "Mo(C6H6)*": 1.9, "Mo(cyclo[CCHCHCHCHCH])*": 0.97}, "most_limiting_step": "Mo(cyclo[CCHCHCHCHCH])* → Mo* + cyclo[CCHCHCHCHCH]*, in the dose and purge of SiHCl3. Its barrier on the bare face is 2.29 eV. Made ten times faster both ways, it raises the growth a few cycles later from 0.014 to 0.088, the most of 15 tried that pile up no residue. Over the last 20 of 200 more cycles the mean growth is 0.088 with that haste, and 0.014 without. It makes a bare adatom, which real growth may not need."}}, "r²SCAN+rVV10": {"outcomes": {"50 to 450 °C": "no growth of Mo5Si3", "475 °C": "no growth of Mo5Si3, with solid MoC favoured", "500 °C": "self-limited growth, with solid MoC favoured", "525 to 550 °C": "self-limited growth, off the film's composition, with solid MoC favoured", "575 °C": "etching, with solid MoC favoured", "600 °C": "etching", "625 to 650 °C": "etching; a dose converts or removes nearly all of the main solid within reach, so the amounts may depend on that assumed depth"}, "°C": [100, 150, 200, 250, 300, 350, 400], "Mo in a cycle": [0, 0, 0, 0, 0, 0, 0], "Si in a cycle": [0, 0, 0, 0, 0, 0, 0], "Mo from the precursor alone, with no sink for its carbon": [0, 0, 0, 0, 0, 0, 0], "Mo from the precursor alone, if its residues can form solids, and its carbon graphite, with no barrier": [0, 0, 0, 0, 0, 0, 0], "C left in broken ligands by its first dose": [10, 10, 10, 10, 10, 11, 13], "at_400_°C_where_the_cycles_give_no_growth": {"left_on_each_nm2": {"Cl*": 2.9, "Mo(C6H6)*": 2.2, "Mo(cyclo[CCHCHCHCHCH])*": 0.68}, "most_limiting_step": "Mo(C6H6)* → Mo* + C6H6*, in the dose and purge of H2. Its barrier on the bare face is 2.65 eV. Made ten times faster both ways, it raises the growth a few cycles later from 0.0007 to 0.0062, the most of 20 tried that pile up no residue. Over the last 20 of 200 more cycles the mean growth is 0.0062 with that haste, and 0.0007 without. It makes a bare adatom, which real growth may not need."}}, "optB88-vdW": {"outcomes": {"50 to 225 °C": "no growth of Mo5Si3", "250 to 325 °C": "no growth of Mo5Si3, with solid MoC favoured", "350 °C": "no growth of Mo5Si3, with solid Mo2C favoured", "375 °C": "no growth of Mo5Si3, with solid MoC favoured", "400 °C": "self-limited growth, off the film's composition, with solid C favoured", "425 to 450 °C": "self-limited growth, off the film's composition, with solid MoC favoured", "475 to 525 °C": "self-limited growth, off the film's composition", "550 to 575 °C": "etching", "600 to 650 °C": "etching; a dose converts or removes nearly all of the main solid within reach, so the amounts may depend on that assumed depth"}, "°C": [100, 150, 200, 250, 300, 350, 400], "Mo in a cycle": [0, 0, 0, 0, 0, 0.0091, 0.22], "Si in a cycle": [0, 0, 0, 0, 0, 0.0052, 0.077], "Mo from the precursor alone, with no sink for its carbon": [0, 0, 0, 0, 0, 0, 0.027], "Mo from the precursor alone, if its residues can form solids, and its carbon graphite, with no barrier": [0, 0, 0, 0, 0, 0, 0.027], "C left in broken ligands by its first dose": [10, 10, 10, 10, 11, 12, 13], "at_375_°C_where_the_cycles_give_no_growth": {"left_on_each_nm2": {"Cl*": 3.0, "Mo(C6H6)*": 2.4, "Mo(cyclo[CCHCHCHCHCH])*": 0.36, "cyclo[CCCHCHCHCH]*": 0.078}, "most_limiting_step": "Mo(cyclo[CCHCHCHCHCH])* → Mo* + cyclo[CCHCHCHCHCH]*, in the dose and purge of SiHCl3. Its barrier on the bare face is 2.06 eV. Made ten times faster both ways, it raises the growth a few cycles later from 0.047 to 0.27, the most of 15 tried that pile up no residue. Over the last 20 of 200 more cycles the mean growth is 0.27 with that haste, and 0.047 without. It makes a bare adatom, which real growth may not need."}}, "RPBE": {"outcomes": {"50 to 650 °C": "no growth of Mo5Si3"}, "°C": [100, 150, 200, 250, 300, 350, 400], "Mo in a cycle": [0, 0, 0, 0, 0, 0, 0], "Si in a cycle": [0, 0, 0, 0, 0, 0.026, 0.071], "Mo from the precursor alone, with no sink for its carbon": [0, 0, 0, 0, 0, 0, 0], "Mo from the precursor alone, if its residues can form solids, and its carbon graphite, with no barrier": [0, 0, 0, 0, 0, 0, 0], "still_changing_in_the_last_cycle": "425 to 475 °C", "C left in broken ligands by its first dose": [0, 0, 0, 0, 0, 0, 0], "at_400_°C_where_the_cycles_give_no_growth": {"left_on_each_nm2": {"Cl*": 0.24}, "most_limiting_step": "None was confirmed. Making SiHCl3* → SiCl3* + H* ten times faster both ways raises the growth a few cycles later from 2.3e-07 to 1.1e-06, the most of 26 tried that pile up no residue, but that gain fades. Over the last 20 of 200 more cycles the mean growth is 3.9e-08 with that haste, and 3.9e-08 without. No other step was followed so long."}}, "rev-vdW-DF2, if every adsorbate crowds every other": {"50 to 125 °C": "no growth of Mo5Si3", "150 to 200 °C": "no growth of Mo5Si3, with solid MoC favoured", "225 to 425 °C": "no growth of Mo5Si3, with solid C favoured", "450 °C": "no growth of Mo5Si3, with solid MoC favoured", "475 to 525 °C": "self-limited growth, off the film's composition, with solid MoC favoured", "550 to 650 °C": "self-limited growth, off the film's composition"}, "rev-vdW-DF2, if a metal atom can join or leave the film with one halogen, as at a kink": {"50 to 200 °C": "no growth of Mo5Si3", "225 °C": "no growth of Mo5Si3, with solid MoC favoured", "250 to 375 °C": "no growth of Mo5Si3", "400 to 425 °C": "no growth of Mo5Si3, with solid MoC favoured", "450 to 500 °C": "self-limited growth, off the film's composition, with solid MoC favoured", "525 to 550 °C": "self-limited growth, off the film's composition", "575 to 625 °C": "etching", "650 °C": "etching; a dose converts or removes nearly all of the main solid within reach, so the amounts may depend on that assumed depth"}}, "one_simulated_cycle": {"about": "Cycle 15 of rev-vdW-DF2's simulation at 450 °C, on each nm². Only the largest amounts are given.", "doses": [{"dose": "Mo(C6H6)2", "gases_given_off_less_taken_up": {"H2(g)": 0.5, "Mo(C6H6)2(g)": -0.28, "C6H6(g)": 0.007}, "left_after_its_purge": {"Mo(cyclo[CCHCHCHCHCH])*": 1.9, "Cl*": 0.8, "Mo(C6H6)*": 0.75, "cyclo[CCCHCHCHCH]*": 0.38}, "change_in_solids": {"Mo(s)": 0.069}}, {"dose": "SiHCl3", "gases_given_off_less_taken_up": {"SiHCl3(g)": -6.0, "SiCl2(g)": 5.9, "H2(g)": 2.7, "HCl(g)": 0.85, "C6H6(g)": 0.018}, "left_after_its_purge": {"Cl*": 6.0, "Mo(cyclo[CCHCHCHCHCH])*": 1.9, "Mo(C6H6)*": 0.62, "cyclo[CCCHCHCHCH]*": 0.5}, "change_in_solids": {"Mo(s)": -0.13, "Mo3Si(s)": 0.076}}, {"dose": "H2", "gases_given_off_less_taken_up": {"HCl(g)": 5.3, "H2(g)": -3.3, "C6H6(g)": 0.53, "C2H4(g)": 0.02}, "left_after_its_purge": {"Mo(cyclo[CCHCHCHCHCH])*": 1.6, "Mo(C6H6)*": 0.85, "Cl*": 0.8}, "change_in_solids": {"Mo(s)": 0.069}}]}, "simulated_window_up_to_400_°C": {"rev-vdW-DF2": "none", "r²SCAN+rVV10": "none", "optB88-vdW": "none", "RPBE": "none", "agreement": "No functional has one.", "rev-vdW-DF2, if every adsorbate crowds every other": "none", "rev-vdW-DF2, if a metal atom can join or leave the film with one halogen, as at a kink": "none", "self-limited growth, without the window's other conditions": {"rev-vdW-DF2": "none", "r²SCAN+rVV10": "none", "optB88-vdW": "400 °C", "RPBE": "none"}}}